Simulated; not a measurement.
{"formula": "CaAuGa2Al", "space_group": "Imm2", "property": "Bader charges", "method": {"name": "r²SCAN, with Bader's analysis of the density", "program": "our DFT code", "known_error": "In our tests on over 100 crystals, our DFT code's and VASP's mean charges of an element differed by 0.01 e in the median, and by about 0.3 e at most, in perchlorates, where our DFT code's match a calculation with all the electrons."}, "notes": ["Sites are numbered by element in the order of the structure's list, and are given only where an element's atoms differ by 0.05 e or more.", "A Bader charge is not an oxidation state: in a salt it's usually smaller, and in an alloy it also counts how the atoms share the space.", "Our own script averages the atoms' charges, and gives any maximum of the density on a bond between two like atoms of a non-metal or metalloid to those atoms.", "Electrons between the atoms, as in an electride, count as an atom's unless the density has a maximum there.", "The values leave out spin–orbit coupling."], "structure": {"cell": {"a": 4.098, "b": 4.15, "c": 11.541}, "sites": [["Ca", "2a", 0, 0, 0], ["Au", "2a", 0, 0, 0.3881], ["Ga", "2a", 0, 0, 0.6091], ["Ga", "2b", 0, 0.5, 0.2464], ["Al", "2b", 0, 0.5, 0.7503]], "relaxed_in": "r²SCAN", "starting_structure": "a calculated one from the Alexandria database"}, "values": {"mean_charges_e": {"Ca": 1.43, "Au": -1.86, "Ga": -0.49, "Al": 1.41}, "charges_of_unlike_sites_e": {"Ga1": -0.93, "Ga2": -0.05}, "mean_basin_volumes_Å3": {"Ca": 14.1, "Au": 30.7, "Ga": 21.3, "Al": 10.8}}, "ground_state": {"method": "r²SCAN", "program": "our DFT code", "energy_above_hull_meV_per_atom": 0, "magnetic_order": "none"}, "run_times": {"this_property": ["Our DFT code, r²SCAN single point with Bader charges (5 atoms, 864 k-points): 24 s on 4 vCPUs (AMD EPYC)."]}}